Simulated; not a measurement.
{"formula": "CuSnOS", "space_group": "P4/nmm", "property": "relaxed structure and formation energy", "method": {"name": "r²SCAN+rVV10", "program": "dft", "known_error": "On layered crystals in our tests, it missed measured formation enthalpies by 0.08 eV per atom and volumes by 1.9% on average. Its competing phases and elements may have used one too. Put on one zero, their energies agreed within 0.13 meV per atom in nine of ten, but about one magnetic run in fifty ended in another state."}, "notes": ["The values with spin–orbit coupling rest on a further run, with no atom moved. All the others leave it out.", "The hull is built from a list of measured and predicted phases of these elements, in the same method. Most of those were relaxed by a learned potential and then loosely by DFT, which in a few left the potential's cell as it was.", "In our tests the cohesive energies of 22 transition metals missed by 0.4 eV per atom on average, and a compound carries its elements' errors in proportion.", "The states at the Fermi level are averaged over about 0.1 eV.", "Our list of phases has no other structure of this formula, so none was compared."], "caution": "Some of these results are doubtful; see the notes after them.", "structure": {"origin_choice": 2, "cell": {"a": 3.526, "c": 12.693}, "sites": [["Cu", "2c", 0.25, 0.25, 0.4201], ["Sn", "2c", 0.25, 0.25, 0.902], ["O", "2a", 0.75, 0.25, 0], ["S", "2c", 0.25, 0.25, 0.6015]], "relaxed_in": "r²SCAN+rVV10", "before_relaxation": {"source": "a calculated one from the Open Quantum Materials Database", "space_group": "P4/nmm", "origin_choice": 2, "cell": {"a": 3.591, "c": 11.475}, "sites": [["Cu", "2c", 0.25, 0.25, 0.4099], ["Sn", "2c", 0.25, 0.25, 0.8908], ["O", "2a", 0.75, 0.25, 0], ["S", "2c", 0.25, 0.25, 0.6117]]}}, "values": {"formation_energy_eV_per_atom": -0.606, "energy_above_hull_meV_per_atom": 359, "cohesive_energy_eV_per_atom": 3.99, "band_gap_eV": 0.0, "states_at_fermi_level_per_eV_per_atom": 0.35, "unenhanced_sommerfeld_coefficient_mJ_per_K2_per_mol_of_atoms": 0.82, "density_g_per_cm3": 4.85, "volume_Å3_per_atom": 19.73, "magnetic_order": "none", "formation_energy_with_spin_orbit_eV_per_atom": -0.601, "band_gap_with_spin_orbit_eV": 0.0, "states_at_fermi_level_with_spin_orbit_per_eV_per_atom": 0.35, "dimensions_of_bonding": 2, "is_polar": false, "nearest_neighbours_Å": {"Sn–O": 2.16, "Cu–S": 2.3}, "neighbours": {"Cu": "5 S (1 at 2.30 and 4 at 2.51 Å) [CuS₅ square pyramid]", "Sn": "4 O at 2.16 Å [SnO₄, all to one side, with angles of 71 and 110°]", "O": "4 Sn at 2.16 Å", "S": "5 Cu (1 at 2.30 and 4 at 2.51 Å)"}, "shortest_distances_of_other_pairs_Å": {"Cu–Cu": 3.21, "Sn–Sn": 3.52}, "lowest_mixture_of_other_formulas": [{"formula": "SnO2", "space_group": "P4_2/mnm", "share_of_atoms": 0.375, "formation_energy_eV_per_atom": -1.953, "structure_is_from": "the Materials Project"}, {"formula": "Cu3SnS4", "space_group": "I-42m", "share_of_atoms": 0.333, "formation_energy_eV_per_atom": -0.438, "structure_is_from": "Alexandria"}, {"formula": "SnS", "space_group": "Pnma", "share_of_atoms": 0.167, "formation_energy_eV_per_atom": -0.522, "structure_is_from": "the Materials Project"}, {"formula": "Cu", "share_of_atoms": 0.125}], "energy_above_that_mixture_meV_per_atom": 359}, "notes_on_the_results": {"notes": ["DFT reaches this structure both by itself and after a learned potential has taken the relaxation's first steps. No distortion of lower symmetry was looked for, except any that an order of spins or orbitals brings, so the crystal may be unstable against one.", "In a separate calculation of its elastic constants at 0 K, a strain lowered the structure's energy, so it came out mechanically unstable. These values are for it undistorted.", "The strongest bonds, judged by their lengths, form layers, and the shortest contact between those is Sn–S at 3.81 Å.", "The formation energy is relative to fcc Cu, grey Sn, O₂ molecules and orthorhombic S₈.", "No lower state came from starting with parallel or opposed spins."]}, "run_times": {"relaxation_and_ground_state": ["The learned potential PET-MAD, first guess at the structure, which DFT may not use (8 atoms): 10 s on 4 vCPUs (AMD EPYC).", "r²SCAN+rVV10 single point, 8 runs (8 atoms): from 6 s (363 k-points, light settings) to 22 s (363 k-points, spin-polarised, light settings) on 4 vCPUs (AMD EPYC), summing to 90 s.", "r²SCAN+rVV10 single point, 3 runs (16 atoms, 144 k-points, spin-polarised, light settings): 9 to 12 s each on 16 vCPUs (AMD EPYC), summing to 32 s.", "r²SCAN+rVV10 relaxation, 3 runs (8 atoms): from 5 s (256 k-points, 2 steps) to 12 s (256 k-points, 7 steps) on 16 vCPUs (AMD EPYC), summing to 28 s.", "r²SCAN+rVV10 relaxation, 2 runs (8 atoms, 128 k-points): 11 s (6 steps) and 14 s (5 steps) on 4 vCPUs (AMD EPYC).", "r²SCAN+rVV10 single point with band energies (8 atoms, 363 k-points, bands at 156 k-points): 8 s on 16 vCPUs (AMD EPYC).", "r²SCAN+rVV10 single point with density of states (8 atoms, 128 k-points, 1,024-point k-mesh for the density of states): 13 s on 4 vCPUs (AMD EPYC).", "r²SCAN+rVV10+SOC single point with density of states (8 atoms, 128 k-points, 1,024-point k-mesh for the density of states): 14 s on 16 vCPUs (AMD EPYC).", "Together these used 31 vCPU-minutes."]}}